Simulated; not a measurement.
{"formula": "Cs3GaAs2", "space_group": "P2_1/c", "property": "electric field gradients and quadrupole couplings", "method": {"name": "r²SCAN+rVV10", "program": "dft", "known_error": "In our tests on 74 crystals, 83 quadrupole couplings of various elements lay typically 10% from the measured ones, and within 25% four times in five, though small ones can be far off."}, "notes": ["The gradients are for atoms at rest. Vzz is the tensor's principal value of largest size. A coupling is the size of eQVzz/h, for the isotope's tabulated quadrupole moment Q (Stone, IAEA, INDC(NDS)-0833, 2021). A site's number counts its element's sites in the structure's order.", "The remaining notes are on the crystal's structure and ground state.", "The gap in r²SCAN+rVV10 is typically 20 to 30% too narrow, by our tests."], "caution": "Some of these results are doubtful; see the notes after them.", "values": {"sites": {"Cs1": {"Vzz_1e21_V_per_m2": -11.6, "asymmetry": 0.48, "isotope": "133Cs", "quadrupole_coupling_size_MHz": 0.964, "highest_NQR_line_MHz": 0.202}, "Cs2": {"Vzz_1e21_V_per_m2": -4.99, "asymmetry": 0.89, "isotope": "133Cs", "quadrupole_coupling_size_MHz": 0.414, "highest_NQR_line_MHz": 0.081}, "Cs3": {"Vzz_1e21_V_per_m2": -10.4, "asymmetry": 0.3, "isotope": "133Cs", "quadrupole_coupling_size_MHz": 0.861, "highest_NQR_line_MHz": 0.183}, "Cs4": {"Vzz_1e21_V_per_m2": 4.57, "asymmetry": 0.99, "isotope": "133Cs", "quadrupole_coupling_size_MHz": 0.379, "highest_NQR_line_MHz": 0.073}, "Cs5": {"Vzz_1e21_V_per_m2": -8.49, "asymmetry": 0.63, "isotope": "133Cs", "quadrupole_coupling_size_MHz": 0.704, "highest_NQR_line_MHz": 0.145}, "Cs6": {"Vzz_1e21_V_per_m2": 5.18, "asymmetry": 0.4, "isotope": "133Cs", "quadrupole_coupling_size_MHz": 0.43, "highest_NQR_line_MHz": 0.091}, "Ga1": {"Vzz_1e21_V_per_m2": 15.3, "asymmetry": 0.38, "isotope": "69Ga", "quadrupole_coupling_size_MHz": 63.4, "highest_NQR_line_MHz": 32.4}, "Ga2": {"Vzz_1e21_V_per_m2": 15.4, "asymmetry": 0.36, "isotope": "69Ga", "quadrupole_coupling_size_MHz": 63.8, "highest_NQR_line_MHz": 32.6}, "As1": {"Vzz_1e21_V_per_m2": 7.07, "asymmetry": 0.39, "Vzz_axis": "at 50° to its shortest bond (to Ga)", "isotope": "75As", "quadrupole_coupling_size_MHz": 53.2, "highest_NQR_line_MHz": 27.3}, "As2": {"Vzz_1e21_V_per_m2": -13.3, "asymmetry": 0.73, "Vzz_axis": "at 88° to its shortest bond (to Ga)", "isotope": "75As", "quadrupole_coupling_size_MHz": 99.7, "highest_NQR_line_MHz": 54.1}, "As3": {"Vzz_1e21_V_per_m2": 12.2, "asymmetry": 0.97, "isotope": "75As", "quadrupole_coupling_size_MHz": 91.4, "highest_NQR_line_MHz": 52.4}, "As4": {"Vzz_1e21_V_per_m2": -7.24, "asymmetry": 0.93, "Vzz_axis": "at 86° to its shortest bond (to Ga)", "isotope": "75As", "quadrupole_coupling_size_MHz": 54.4, "highest_NQR_line_MHz": 30.9}}}, "structure": {"cell": {"a": 11.248, "b": 8.791, "c": 19.309, "beta": 98.74}, "sites": [["Cs", "4e", 0.0789, 0.0425, 0.2441], ["Cs", "4e", 0.1561, 0.5188, 0.9694], ["Cs", "4e", 0.2608, 0.0837, 0.9246], ["Cs", "4e", 0.293, 0.1249, 0.6609], ["Cs", "4e", 0.3568, 0.7369, 0.2919], ["Cs", "4e", 0.3775, 0.5705, 0.613], ["Ga", "4e", 0.0476, 0.62, 0.5557], ["Ga", "4e", 0.4622, 0.0552, 0.4237], ["As", "4e", 0.0433, 0.1573, 0.0664], ["As", "4e", 0.1072, 0.6978, 0.1407], ["As", "4e", 0.3993, 0.141, 0.309], ["As", "4e", 0.491, 0.7064, 0.9691]], "relaxed_in": "r²SCAN+rVV10", "starting_structure": "a measured one from the Crystallography Open Database"}, "ground_state": {"method": "r²SCAN+rVV10", "program": "dft", "energy_above_hull_meV_per_atom": 0, "magnetic_order": "none"}, "notes_on_the_results": {"notes": ["By Löwdin's projections, As2's p orbital along the axis of Vzz holds 1.42 electrons, and the two across it 1.22 each on average; As3's p orbital along the axis of Vzz holds 1.13 electrons, and the two across it 1.36 each on average; As4's p orbital along the axis of Vzz holds 1.39 electrons, and the two across it 1.20 each on average. These counts move charge from anions to cations, so they compare only between sites with like neighbours, and to about 0.03 electron. In our tests such counts followed large changes of a gradient, but not always those of about 10%.", "Where the asymmetry is near 1, Vzz's sign and axis say little."]}, "run_times": {"this_property": ["r²SCAN+rVV10 single point with electric field gradients (48 atoms, 24 k-points): 43 s on 16 vCPUs (AMD EPYC).", "r²SCAN+rVV10 single point (48 atoms, 24 k-points): 83 s on 16 vCPUs (AMD EPYC).", "Together these used 34 vCPU-minutes."]}}